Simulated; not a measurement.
{"formula": "In3AsTe3", "space_group": "Cm", "property": "electric field gradients and quadrupole couplings", "method": {"name": "r²SCAN+rVV10", "program": "dft", "known_error": "In our tests on 74 crystals, 83 quadrupole couplings of various elements lay typically 10% from the measured ones, and within 25% four times in five, though small ones can be far off."}, "notes": ["The gradients are for atoms at rest. Vzz is the tensor's principal value of largest size. A coupling is the size of eQVzz/h, for the isotope's tabulated quadrupole moment Q (Stone, IAEA, INDC(NDS)-0833, 2021). A site's number counts its element's sites in the structure's order.", "Spin–orbit coupling is left out, which can move the gradients at and beside In and Te. In our tests it moved some heavy elements' by next to nothing, and Bi's in Bi₂Se₃ by over half.", "The remaining notes are on the crystal's structure and ground state.", "The ground state's two gaps alone don't show whether spin–orbit coupling has inverted the bands."], "caution": "The crystal's structure or ground state is in some doubt; see the notes after the results.", "values": {"sites": {"In1": {"Vzz_1e21_V_per_m2": 8.5, "asymmetry": 0.61, "isotope": "115In", "quadrupole_coupling_size_MHz": 159, "highest_NQR_line_MHz": 25.6}, "In2": {"Vzz_1e21_V_per_m2": -7.7, "asymmetry": 0.43, "isotope": "115In", "quadrupole_coupling_size_MHz": 144, "highest_NQR_line_MHz": 23.6}, "In3": {"Vzz_1e21_V_per_m2": -5.63, "asymmetry": 0.46, "isotope": "115In", "quadrupole_coupling_size_MHz": 105, "highest_NQR_line_MHz": 17.2}, "As": {"Vzz_1e21_V_per_m2": 2.42, "asymmetry": 0.36, "Vzz_axis": "at 16° to its shortest bond (to In)", "isotope": "75As", "quadrupole_coupling_size_MHz": 18.2, "highest_NQR_line_MHz": 9.29}, "Te1": {"Vzz_1e21_V_per_m2": -55.9, "asymmetry": 0.25}, "Te2": {"Vzz_1e21_V_per_m2": -17.2, "asymmetry": 0.45}, "Te3": {"Vzz_1e21_V_per_m2": -20.5, "asymmetry": 0.02}}}, "structure": {"cell": {"a": 14.464, "b": 4.342, "c": 7.576, "beta": 99.46}, "sites": [["In", "2a", 0, 0, 0], ["In", "2a", 0.2426, 0, 0.7737], ["In", "2a", 0.4944, 0, 0.5207], ["As", "2a", 0.4293, 0, 0.8245], ["Te", "2a", 0.1902, 0, 0.1024], ["Te", "2a", 0.6896, 0, 0.5344], ["Te", "2a", 0.9117, 0, 0.3128]], "relaxed_in": "r²SCAN+rVV10", "starting_structure": "a calculated one, made by putting other elements into a structure from the Materials Project or the Crystallography Open Database and relaxing it with the learned potential PET-OMat"}, "ground_state": {"method": "r²SCAN+rVV10", "program": "dft", "energy_above_hull_meV_per_atom": 8, "magnetic_order": "none"}, "notes_on_the_results": {"notes": ["By Löwdin's projections, As's p orbital along the axis of Vzz holds 1.22 electrons, and the two across it 1.26 each on average. These counts move charge from anions to cations, so they compare only between sites with like neighbours, and to about 0.03 electron. So small an imbalance says little about the gradient.", "The remaining notes are on the crystal's structure and ground state.", "In r²SCAN+rVV10, a gap as narrow as this crystal's is often half the real one, or less."]}, "run_times": {"this_property": ["r²SCAN+rVV10 single point with electric field gradients (7 atoms, 160 k-points): 26 s on 4 vCPUs (AMD EPYC).", "r²SCAN+rVV10 single point (7 atoms, 160 k-points): 27 s on 4 vCPUs (AMD EPYC).", "Together these used 3.5 vCPU-minutes."]}}